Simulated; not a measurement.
{"formula": "C22H24CdCl2N8O2S2", "space_group": "P-1", "property": "Bader charges", "method": {"name": "r²SCAN+rVV10, with Bader's analysis of the density", "program": "our DFT code", "known_error": "In our tests on over 100 crystals, our DFT code's and VASP's mean charges of an element differed by 0.01 e in the median, and by about 0.3 e at most, in perchlorates, where our DFT code's match a calculation with all the electrons."}, "notes": ["Sites are numbered by element in the order of the structure's list, and are given only where an element's atoms differ by 0.05 e or more.", "A Bader charge is not an oxidation state: in a salt it's usually smaller, and in an alloy it also counts how the atoms share the space.", "Our own script averages the atoms' charges, and gives any maximum of the density on a bond between two like atoms of a non-metal or metalloid to those atoms.", "The remaining notes are on the crystal's structure and ground state.", "In a crystal of molecules, the gap in r²SCAN+rVV10 was typically 35 to 45% narrower than by G₀W₀ in our tests."], "structure": {"cell": {"a": 6.568, "b": 8.449, "c": 11.96, "alpha": 95.01, "beta": 103.93, "gamma": 104.35}, "sites": [["Cd", "1a", 0, 0, 0], ["C", "2i", 0.0199, 0.5717, 0.3101], ["C", "2i", 0.0404, 0.6007, 0.668], ["C", "2i", 0.0809, 0.8229, 0.2276], ["C", "2i", 0.2085, 1.0056, 0.3867], ["C", "2i", 0.2819, 0.9896, 0.5988], ["C", "2i", 0.2854, 0.0834, 0.508], ["C", "2i", 0.3554, 0.0668, 0.7141], ["C", "2i", 0.3646, 0.2559, 0.5348], ["C", "2i", 0.3777, 0.3505, 0.1046], ["C", "2i", 0.433, 0.2384, 0.7402], ["C", "2i", 0.437, 0.3322, 0.6501], ["O", "2i", 0.3145, 0.2149, 0.0113], ["N", "2i", 0.099, 0.697, 0.3938], ["N", "2i", 0.1171, 0.9698, 0.1953], ["N", "2i", 0.1341, 0.8386, 0.3459], ["N", "2i", 0.1974, 0.084, 0.2953], ["H", "2i", -0.0069, 0.3984, 0.4256], ["H", "2i", 0.0483, 0.3245, 0.2947], ["H", "2i", 0.2137, 0.6595, 0.7097], ["H", "2i", 0.2223, 0.8565, 0.5782], ["H", "2i", 0.2487, 0.4125, 0.0914], ["H", "2i", 0.3515, -0.0068, 0.784], ["H", "2i", 0.3697, 0.3283, 0.4646], ["H", "2i", 0.4445, 0.1771, 1.0122], ["H", "2i", 0.3951, 0.306, 0.1887], ["H", "2i", 0.5309, 0.4368, 0.1029], ["H", "2i", 0.4915, 0.2973, 0.8305], ["H", "2i", 0.5013, 0.5341, 0.33], ["S", "2i", 0.0142, 0.3823, 0.8331], ["Cl", "2i", 0.2074, 0.7905, 0.9556]], "relaxed_in": "r²SCAN+rVV10", "starting_structure": "a measured one from the Crystallography Open Database"}, "values": {"mean_charges_e": {"Cd": 1.32, "C": 0.24, "O": -1.17, "N": -0.79, "H": 0.11, "S": 0.41, "Cl": -0.71}, "charges_of_unlike_sites_e": {"C1": 0.53, "C2": -0.01, "C3": 0.87, "C4": 1.0, "C5": -0.04, "C6": 0.01, "C7": -0.03, "C8": -0.02, "C9": 0.45, "C10": -0.05, "C11": -0.04, "N1": -0.74, "N2": -0.79, "N3": -0.93, "N4": -0.71, "H1": 0.07, "H2": 0.11, "H3": 0.06, "H4": 0.08, "H5": 0.05, "H6": 0.08, "H7": 0.06, "H8": 0.61, "H9": 0.03, "H10": 0.03, "H11": 0.07, "H12": 0.04}, "mean_basin_volumes_Å3": {"Cd": 15.1, "C": 9.4, "O": 14.7, "N": 12.8, "H": 6.1, "S": 22.5, "Cl": 32.3}}, "ground_state": {"method": "r²SCAN+rVV10", "program": "our DFT code", "energy_above_hull_meV_per_atom": 272, "magnetic_order": "none"}, "notes_on_the_results": {"notes": ["The remaining notes are on the crystal's structure and ground state.", "Its volume ends 6% smaller than in the measured structure from which it began. The calculation leaves out thermal and zero-point expansion."]}, "run_times": {"this_property": ["Our DFT code, r²SCAN+rVV10 single point with Bader charges (61 atoms, 72 k-points): 67 s on 16 vCPUs (Intel Xeon)."]}}